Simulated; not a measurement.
{"series": "Knocking atoms off bare Cu(111), then modified (added I: 1 in the cell, or 1.5 per nm²), along the normal", "what_changes": "the kicked atoms", "about": "These values are gathered from the members' own records, and the series may have further members that aren't given here. A pair of members is compared in the methods that have both. The methods disagree on it if two put it in opposite orders, each by more than any stated margin, and it's otherwise too close to tell if one is within that margin. Signs are counted likewise. A percentage is null where the mean size is within the margin. Agreement between methods doesn't show that they're right.", "quantities": [{"quantity": "the least kick that takes it off, in eV", "methods_and_checks": ["Molecular dynamics in r²SCAN in VASP, on few k-points, with each threshold found to within 3%. Where surfaces are compared, each has one site, chosen for its few bonds to the host, and beside a foreign atom if any is. It needn't be the easiest site. A group's atoms all get the same velocity, and the threshold for a recoil of just one of them could be quite different. A sample was searched again in other functionals. Three thresholds in r²SCAN were checked against electron-beam damage. A threshold's largest part is the energy to free an atom, which was checked by 24 elements' cohesive energies, without zero-point or spin–orbit terms. In r²SCAN those are a mean of 0.36 eV (6%) off, and the differences between elements 0.51 eV (25%), of which 94% have the right sign. The three thresholds meet the marks that were set beforehand, but those differences miss theirs, of 20%, so a comparison between elemental solids is rough."], "members": [{"member": "CuI from atom 53, with 11 bonds to Cu", "r²SCAN": 5.2}, {"member": "I from atom 60, with 3 bonds to Cu", "r²SCAN": 3.06}]}, {"quantity": "the frozen removal energy, in eV", "methods_and_checks": ["In VASP, on few k-points. The energy to take the kicked atoms far away with every atom frozen, theirs and the slab's, as single points on the r²SCAN structure. The slab and the free atoms are each neutral, and each the lowest that a few starting spins led to. The other methods start from r²SCAN's electronic states, and only rVV10 has long-range dispersion. Nothing relaxes, so it's more than a desorption energy. It can't be measured."], "members": [{"member": "CuI from atom 53, with 11 bonds to Cu", "r²SCAN": 4.84, "r²SCAN+rVV10": 5.32, "PBEsol": 5.12, "RPBE": 3.27}, {"member": "I from atom 60, with 3 bonds to Cu", "r²SCAN": 2.89, "r²SCAN+rVV10": 3.13, "PBEsol": 3.12, "RPBE": 2.29}], "agreement": {"margin": 0.1, "all methods": {"on_each_member's_sign": {"agree": 2, "disagree": 0}, "on_each_pair's_order": {"agree": 1, "disagree": 0}}, "r²SCAN+rVV10 against r²SCAN": {"on_each_member's_sign": {"agree": 2, "disagree": 0}, "on_each_pair's_order": {"agree": 1, "disagree": 0}, "mean_difference": 0.36, "mean_absolute_difference_as_percent_of_the_mean_size": 9.3, "mean_absolute_difference_in_changes_between_members_as_percent_of_their_mean_size": 12.3}, "PBEsol against r²SCAN": {"on_each_member's_sign": {"agree": 2, "disagree": 0}, "on_each_pair's_order": {"agree": 1, "disagree": 0}, "mean_difference": 0.255, "mean_absolute_difference_as_percent_of_the_mean_size": 6.6, "mean_absolute_difference_in_changes_between_members_as_percent_of_their_mean_size": 2.6}, "RPBE against r²SCAN": {"on_each_member's_sign": {"agree": 2, "disagree": 0}, "on_each_pair's_order": {"agree": 1, "disagree": 0}, "mean_difference": -1.08, "mean_absolute_difference_as_percent_of_the_mean_size": 28.1, "mean_absolute_difference_in_changes_between_members_as_percent_of_their_mean_size": 49.7}}}]}